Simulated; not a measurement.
{"formula": "ZnF2", "space_group": "P4_2/mnm", "property": "relaxed structure and ground state", "method": {"name": "PBE+D3", "program": "dft", "in_general": "The crystal is relaxed with density functional theory in a plane-wave PAW code, using PBE+D3, with spin. That is PBE, a GGA functional, with the D3(BJ) correction for dispersion forces. DFT starts from a learned potential's guess (PET-MAD or PET-OMat) where that lies near the starting structure, and from the starting structure too where the guess goes far. A few collinear magnetic orders are tried wherever a moment survives, and the relaxation keeps the starting symmetry unless such an order lowers it. All this is at 0 K, for perfectly ordered crystals, without zero-point energy, spin–orbit coupling or a Hubbard U."}, "structure": {"cell": {"a": 4.759, "c": 3.17}, "sites": [["Zn", "2a", 0, 0, 0], ["F", "4f", 0.3037, 0.3037, 0]], "relaxed_in": "PBE+D3", "starting_structure": "a measured one from the Crystallography Open Database", "before_relaxation": {"space_group": "P4_2/mnm", "cell": {"a": 4.704, "c": 3.134}, "sites": [["Zn", "2a", 0, 0, 0], ["F", "4f", 0.3035, 0.3035, 0]]}}, "values": {"volume_Å3_per_atom": 11.96, "density_g_per_cm3": 4.78, "formation_energy_eV_per_atom": -2.283, "band_gap_eV": 3.53, "least_direct_gap_eV": 3.53, "magnetic_order": "none"}, "measured": ["Measured at 293 K: a = 4.704 Å and c = 3.134 Å (O'Toole and Streltsov, Acta Crystallographica B, 2001; COD 2103615). The relaxed volume is 3.5% larger. In the measured cell, the relaxed fractional coordinates put every atom within 0.01 Å of its measured place."], "notes_on_the_results": {"notes": ["Relaxed ZnF₂: space group P4_2/mnm, 6 atoms in the primitive cell, 11.96 Å³ per atom, 4.78 g/cm³", "Neighbours: Zn has 6 F (2 at 2.04 and 4 at 2.06 Å) [ZnF₆ octahedron, angles 80 to 100°]. F has 3 Zn (1 at 2.04 and 2 at 2.06 Å). The shortest Zn–Zn distance is 3.17 Å.", "Formation energy: −2.283 eV per atom, from hcp Zn (space group P6_3/mmc) and F₂ molecules.", "Magnetism: no moments survive from a start with parallel spins.", "Band gap (PBE+D3): 3.53 eV, direct, at Γ."]}, "run_times": {"this_calculation": ["PBE+D3 single point, 2 runs (6 atoms): 3 s (504 k-points) and 6 s (128 k-points, spin-polarised) on 4 vCPUs (Intel Xeon).", "PBE+D3 relaxation (6 atoms, 128 k-points, 5 steps): 8 s on 4 vCPUs (Intel Xeon).", "PBE+D3 single point with band energies, 2 runs (6 atoms, 175 k-points): 2 s (bands at 17 k-points) and 3 s (bands at 93 k-points) on 4 vCPUs (Intel Xeon).", "s-dftd3, D3 dispersion energies at several volumes (6 atoms): 1 s on 4 vCPUs (AMD EPYC).", "Together these used 92 vCPU-seconds."]}}